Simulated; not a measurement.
{"formula": "K3CrF6", "space_group": "Fm-3m", "property": "effective masses", "method": {"name": "r²SCAN+U without spin–orbit coupling or phonons, as the bare bands' conductivity masses, averaged over each edge's carriers at 300 K", "program": "The DFT code and BoltzTraP2 26.3.1"}, "notes": ["The distance to the next band is the least at one k-point, among the states within 0.1 eV of the edge.", "A density-of-states mass is that of one band with both spins which would hold as many carriers.", "The moments are held in their order, which a real crystal may have lost at 300 K. Another order, even of nearly the same energy, can halve or double a heavy mass.", "These masses can depend strongly on the U, and with the same U two codes differed by a quarter in one of our tests. Real carriers in such a crystal may hop as small polarons, which are left out.", "The remaining notes are on the crystal's structure and ground state.", "In our tests on five chlorides and bromides, the gap in r²SCAN with a U was up to 1.5 eV too narrow. We have tested no fluoride, whose gap may be several eV too narrow.", "r²SCAN+U can choose the wrong magnetic order, or give one to a crystal that really has none."], "caution": "Some of these results are doubtful; see the notes after them.", "structure": {"cell": {"a": 8.725}, "sites": [["K", "4a", 0, 0, 0], ["K", "8c", 0.25, 0.25, 0.25], ["Cr", "4b", 0.5, 0.5, 0.5], ["F", "24e", 0.2815, 0, 0]], "relaxed_in": "r²SCAN+U (U = 1 eV on Cr)", "starting_structure": "a calculated one from the Materials Cloud three-dimensional crystals database, as copied in the data set Massive Atomic Diversity"}, "values": {"electron_mass_mₑ": 5.1, "electron_density_of_states_mass_mₑ": 6.0, "effective_density_of_conduction_states_at_300_K_per_cm3": 3.7e+20, "conduction_bottom_at": "X", "distance_to_the_next_conduction_band_of_its_spin_eV": 0.03, "distance_to_the_conduction_bottom_of_the_other_spin_eV": 0.69, "hole_mass_mₑ": 23, "hole_density_of_states_mass_mₑ": 27, "effective_density_of_valence_states_at_300_K_per_cm3": 3.5e+21, "valence_top_at": "X", "distance_to_the_next_valence_band_of_its_spin_eV": 0.0, "distance_to_the_valence_top_of_the_other_spin_eV": 2.43}, "ground_state": {"method": "r²SCAN+U", "program": "dft", "energy_above_hull_meV_per_atom": 28, "magnetic_order": "ferromagnetic", "kind_of_order_is_decided_in_this_method": false}, "notes_on_the_results": {"notes": ["Two bands of one spin meet at the valence top.", "The remaining notes are on the crystal's structure and ground state.", "The crystal lies 28 meV per atom above another structure of this formula, one built by analogy with a form of Na₃CrF₆, in space group P2_1/c.", "The magnetic order is undecided, since the lowest states are too close to rank with confidence."], "on_the_method": {"known_error": "We have no test on magnets or on bands as narrow as its electrons' and holes', whose masses depend strongly on the functional and the U, and whose real carriers often hop as small polarons."}}, "run_times": {"this_property": ["r²SCAN+U single point with band energies, 3 runs (10 atoms, 6×6×6 k-mesh, spin-polarised): from 12 s (bands at 1 k-point) to 13 s (bands at 7 k-points) on 4 vCPUs (AMD EPYC), summing to 38 s.", "r²SCAN+U single point with band energies, 3 runs (10 atoms, 6×6×6 k-mesh, spin-polarised): from 10 s (bands at 95 k-points) to 20 s (bands at 320 k-points) on 16 vCPUs (AMD EPYC), summing to 49 s.", "BoltzTraP2, band interpolation and Boltzmann transport (10 atoms, 5 bands, 98 irreducible k-points): 6 s on 4 vCPUs (Intel Xeon).", "Together these used 16 vCPU-minutes."]}}